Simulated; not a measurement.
{"formula": "NaCuZrS3", "space_group": "Cmcm", "property": "point defect", "of": {"defect": "Mg on Na's site"}, "method": {"name": "HSE06 supercell at one k-point, with the atoms held where r²SCAN left them after a search in PBEsol, and corrected for its size", "program": "VASP 6.6.1, with our DFT code for the band gap and the permittivities, and pydefect 0.10.1 for the correction"}, "notes": ["Charges from +1 to −1 were calculated, in a supercell of 60 atoms whose images lie 9.8 Å apart. There, at one mean-value k-point, away from Γ, VASP relaxed eleven defect structures with PBEsol, and then, with r²SCAN, the best at each charge that the defect held. A relaxation stops, often at its first step in the second functional, once it is predicted to gain under 4 meV more in the first or 8 meV in the second, and that gain is counted. One that runs out of steps may have up to 50 meV left. The size correction (after Kumagai and Oba) uses a static permittivity of 10 to 69 by axis.", "Only the nearest neighbours are listed, so longer bonds may be left out.", "The remaining notes are on the crystal's structure and ground state.", "r²SCAN puts Cu's and Ag's filled d levels too high, so such a compound's gap is typically 0.6 to 1.1 eV too narrow, and can close."], "caution": "Some of these results are doubtful; see the notes after them.", "structure": {"cell": {"a": 3.704, "b": 12.969, "c": 9.782}, "sites": [["Na", "4c", 0, 0.2501, 0.25], ["Cu", "4c", 0, 0.5302, 0.25], ["Zr", "4a", 0, 0, 0], ["S", "4c", 0, 0.9229, 0.25], ["S", "8f", 0, 0.3693, 0.5604]], "relaxed_in": "r²SCAN", "starting_structure": "a calculated one from the Materials Project"}, "values": {"host_band_gap_eV": 1.4, "stable_charges": [1, 0], "further_charges_may_be_stable": true, "transition_levels": [{"charges": "+1/0", "above_valence_band_eV": null, "below_conduction_band_eV": null}]}, "ground_state": {"method": "r²SCAN", "program": "our DFT code", "energy_above_hull_meV_per_atom": 0, "magnetic_order": "none"}, "notes_on_the_results": {"notes": ["VASP then ran HSE06 on two of the defect's structures and on the perfect cell, with the atoms held. Those are the states that were stable in r²SCAN or might become so, and the hybrid hasn't tested any other charge. The valence-band top is the perfect cell's highest level, moved by r²SCAN's step from its k-point to the true top, and the gap of 1.4 eV is HSE06's by our DFT code.", "As the Fermi level rises through the gap, the defect's charge goes from +1 to 0. (+1/0) isn't settled: at a charge of 0, not every starting structure settled in the search for a distortion that traps its electron. It isn't known whether the defect can turn negative.", "Counting from the valence-band top, the study from r²SCAN's energies, in the same gap, has (+1/0) not settled.", "At a charge of +1, it has 4 S at 2.67 Å and 2 Cu at 2.91 Å, where Na had 8 S at 2.91 to 3.41 Å and 2 Cu at 3.40 Å (of which 4 S are now 3.35 to 3.74 Å away), and lies 0.6 Å off the site.", "In HSE06 some of the charge is in a band at a charge of 0, so that state is left out.", "At a charge of −1 the extra electrons spread widely from each of the search's usual starting structures that settled in PBEsol, whose conduction band lies too low. So four distorted starting structures were relaxed again at a k-point where that band lies 0.12 eV higher. None gave a settled structure with those electrons localised in the gap. A DX centre isn't ruled out.", "These further numbers aren't settled. A state at a charge of 0 isn't counted, since some of the charge is in a band. If it is counted, then by HSE06's own states, at +1 and 0, (+1/0) lies 0.08 eV inside the conduction band. The energy of so spread an electron depends on the cell. At its one k-point, the perfect crystal's lowest empty level lies 0.37 eV above the conduction-band bottom, and the electron gains up to 0.11 eV by exchange with itself."], "on_the_method": {"known_error": "Twenty donors' levels were 0.13 eV from measured ones on average, but the eight deeper than 0.1 eV were 0.3 off and the worst 1.2."}}, "run_times": {"this_property": ["Our DFT code, r²SCAN single point (12 atoms, 48 k-points): 5 s on 4 vCPUs (AMD EPYC).", "Our DFT code, HSE06 single point with band energies (12 atoms, 96 k-points, bands at 1 k-point): 95 s on 16 vCPUs (AMD EPYC).", "Our DFT code, r²SCAN single point with band energies (12 atoms, 96 k-points, bands at 4 k-points): 12 s on 4 vCPUs (AMD EPYC).", "Our DFT code, r²SCAN DFPT Γ-point phonons, permittivity and Born charges with their ground state (12 atoms, 120 k-points, 675-point k-mesh for the density and further k-points of its own for the field's response): 2.2 min on 16 vCPUs (AMD EPYC).", "pydefect, finite-size charge corrections, 19 runs: 2 to 5 s each on 4 vCPUs (AMD EPYC), summing to 64 s.", "Its runs, timed or not, include those on the perfect crystal, and the semilocal search for the defect's structures."]}}